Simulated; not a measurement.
{"formula": "Ba2LaYS4", "space_group": "P2/m", "property": "orbital make-up of the electronic states", "method": {"name": "r²SCAN+rVV10, with Löwdin's projections of the states", "program": "our DFT code", "known_error": "In our tests on 61 crystals, our DFT code and VASP agreed within 0.05 eV on a centre and 1 point on a share nine times in ten, but another choice of orbitals often changes a share by 10 to 60% of itself, and typically moves a centre by 0.1 eV, or by 0.3 for an early metal's d and 0.7 for a metal's p."}, "notes": ["Our DFT code projects the states on free atoms' orbitals, made orthogonal by Löwdin's method, and our own script averages over energy, so counts and shares are approximate.", "A shell's centre is the mean energy of the middle 80% of its filled states, over all its element's atoms, and its marks are the means around their 10% and 90% points. Its count includes its share of the bonds, so a formally empty shell has one too.", "Energies are from the Fermi level, and states are counted down to −12 eV, or −17 for Ba 5p, La 5d, Y 4d and S 3p. A shell may have gaps between its marks, so its centre is a mean and needn't be a level. Weight in a distant band can pull a mark far out, and the centre too.", "Densities of states are of both spins, and are converged to about 5%, except beside narrow peaks and in dips. Those at the Fermi level are averaged over about 0.1 eV, so beside a steep edge they take in its tail.", "The rest of the states lies in shells that aren't named, such as most elements' outer s, or in no orbital, as between the atoms. Most metals' empty p shells aren't projected on, so their neighbours' counts and shares take in part of that weight.", "The empty d shell of Ba is projected on for the shares, and not for the counts.", "The d shells of Ba, La and Y are wide enough to take in part of the neighbours' states, so their weight in the filled states and at the Fermi level can be too high.", "The f shell of La is empty in the free atom, so its count is mixed in from other states, and its weight in the filled states and at the Fermi level depends much on the projection.", "These states are calculated without spin–orbit coupling, which would split Ba 5p."], "values": {"filled_shells": {"Ba 5p": {"electrons_per_atom": 6.0, "centre_eV": -14.26, "lower_mark_eV": -15.2, "upper_mark_eV": -13.0}, "La 5d": {"electrons_per_atom": 2.1, "centre_eV": null, "lower_mark_eV": null, "upper_mark_eV": -0.3}, "La 4f": {"electrons_per_atom": 0.2, "centre_eV": -3.16, "lower_mark_eV": -4.7, "upper_mark_eV": -0.2}, "Y 4d": {"electrons_per_atom": 2.0, "centre_eV": null, "lower_mark_eV": null, "upper_mark_eV": -0.3}, "S 3p": {"electrons_per_atom": 5.0, "centre_eV": -4.41, "lower_mark_eV": -5.4, "upper_mark_eV": -3.7}}, "states_at_the_fermi_level_per_eV_per_atom": 0.37, "mean_states_per_eV_per_atom_in_ranges_from_the_fermi_level": {"−1.5 to 0 eV": 0.17, "−0.3 to 0 eV": 0.35, "0 to 0.3 eV": 0.38, "0 to 1.5 eV": 0.67}, "shares_at_the_fermi_level_percent": {"Ba 5d": 36, "La 5d": 25, "Y 4d": 22, "S 3p": 7, "La 4f": 4, "the rest": 6}, "states_at_the_fermi_level_per_eV_per_atom_of_its_element": {"Ba 5d": 0.53, "La 5d": 0.76, "La 4f": 0.12, "Y 4d": 0.67, "S 3p": 0.049}}, "structure": {"cell": {"a": 7.261, "b": 4.179, "c": 7.508, "beta": 108.65}, "sites": [["Ba", "1a", 0, 0, 0], ["Ba", "1e", 0.5, 0.5, 0], ["La", "1f", 0, 0.5, 0.5], ["Y", "1g", 0.5, 0, 0.5], ["S", "2m", 0.2512, 0, 0.7204], ["S", "2n", 0.2718, 0.5, 0.285]], "relaxed_in": "r²SCAN+rVV10", "starting_structure": "a calculated one from the Alexandria database"}, "ground_state": {"method": "r²SCAN+rVV10", "program": "our DFT code", "energy_above_hull_meV_per_atom": 29, "magnetic_order": "none"}, "notes_on_the_results": {"notes": ["Part of La 5d lies far down, among the s bands, which pull its lower mark down to −12.0 eV, and can pull its centre too, which comes out at −4.15 eV, so neither is given as a value.", "Part of Y 4d lies far down, among the s bands, which pull its lower mark down to −11.8 eV, and can pull its centre too, which comes out at −4.24 eV, so neither is given as a value.", "Within 1.5 eV of the Fermi level the density of states, per eV and atom and averaged over about 0.1 eV, is highest (1.49) at the upper end of that range. Unaveraged, it is under 0.002, as in a gap or a very light band, from about −3.30 to −1.25 eV."]}, "run_times": {"this_property": ["Our DFT code, r²SCAN+rVV10 single point with density of states, 2 runs (8 atoms, 225 k-points, 1,440-point k-mesh for the density of states): 32 to 35 s each on 16 vCPUs (AMD EPYC).", "Of these, the runs added for the analysis of the shells (methods run: r²SCAN+rVV10) used 8.5 vCPU-minutes.", "Of these, the runs added for the analysis of the Fermi level (methods run: r²SCAN+rVV10) used 9.3 vCPU-minutes.", "A calculation may also rest on runs that weren't added for it."]}}